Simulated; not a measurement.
{"formula": "V12FeAl3", "space_group": "Pmmm", "property": "magnetic moments under pressure", "method": {"name": "r²SCAN, from cells of slightly less and more volume with the shape and atoms relaxed, at 0 K", "program": "dft", "known_error": "In our tests of r²SCAN on three strongly magnetic metals, the net moment's fall with pressure was within 12% of the measured one in two of them, but three times too small in YFe₂, and in 29 crystals whose d ln m/d ln V was 1 or more, another meta-GGA found no magnetic order in half, and typically differed by a factor of two in the rest."}, "notes": ["The remaining notes are on the crystal's structure and ground state.", "r²SCAN puts the magnetic metals Cr, Fe and Co too low in energy beside many of their compounds, so one that has been made can seem unstable, most of all where that element is among its competing phases.", "r²SCAN can give a metal moments that are too large, or that the real one lacks, and can choose the wrong order."], "caution": "Some of these results are doubtful; see the notes after them.", "structure": {"cell": {"a": 4.752, "b": 4.724, "c": 9.522}, "sites": [["V", "2m", 0, 0.2567, 0], ["V", "2n", 0, 0.2444, 0.5], ["V", "2s", 0.5, 0, 0.1162], ["V", "2s", 0.5, 0, 0.3685], ["V", "4x", 0.2582, 0.5, 0.2428], ["Fe", "1f", 0.5, 0.5, 0], ["Al", "1h", 0.5, 0.5, 0.5], ["Al", "2q", 0, 0, 0.2491]], "relaxed_in": "r²SCAN", "starting_structure": "a calculated one from the Alexandria database"}, "values": {"log_moment_slope_with_log_volume": 6.32, "hydrostatic_bulk_modulus_GPa": 169}, "ground_state": {"method": "r²SCAN", "program": "dft", "energy_above_hull_meV_per_atom": 75, "magnetic_order": "ferrimagnetic"}, "notes_on_the_results": {"notes": ["With 2% less and more volume (steps of 0.02 in ln V), and the shape and atoms relaxed, in the same magnetic order, the pressure changes by +3.52 and −3.24 GPa, which is a bulk modulus of 169 GPa. Each 1% of volume changes a by 0.36%, b by 0.33% and c by 0.31%.", "The integral of the spin density's size, which is 0.36 μB per atom, changes by −12.73% when squeezed and by +12.56% when stretched, so d ln m/d ln V is 6.32. The net moment changes by −0.350 and +0.384 μB per formula unit.", "Its elastic constants didn't settle whether the structure is mechanically stable, and these results are for it with its symmetry kept."]}, "run_times": {"this_property": ["r²SCAN relaxation in a fixed cell, 6 runs (16 atoms, 448 k-points, spin-polarised): from 79 s (3 steps) to 3.0 min (6 steps) on 16 vCPUs (Intel Xeon), summing to 14 min."]}}